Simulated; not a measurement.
{"formula": "GaAlN2", "space_group": "I-42d", "property": "point defect", "of": {"defect": "interstitial N"}, "method": {"name": "r²SCAN supercell at one k-point, searched from several starting structures in PBEsol, relaxed in VASP, given its energies by single points in our DFT code, corrected for its size, and set against HSE06's band edges", "program": "VASP 6.6.1 for the supercells' structures, with our DFT code for their energies, our DFT code for the band edges and the permittivity, and pydefect 0.10.1 for the correction", "known_error": "This sort of defect wasn't checked systematically, but donors' levels deeper than 0.1 eV were 0.4 eV from measured ones on average, and anion vacancies' 0.6 eV; formation energies were 0.5 eV off for Schottky and Frenkel pairs, nearly all in halides, and a like calculation of neutral oxygen vacancies was 0.8 eV off. All those tests but the oxygen vacancies' had VASP's energies for the supercells, and not our DFT code's. The cells weren't relaxed again in our DFT code, which would usually change the energies only slightly. A capture's relaxation and emission peak are more sensitive to that."}, "notes": ["N₂ is taken as no richer than at 1000 K and 1 bar, and all else is at 0 K.", "The remaining notes are on the crystal's structure and ground state.", "The gap in r²SCAN is typically 20 to 30% too narrow, by our tests."], "caution": "Some of these results are doubtful; see the notes after them.", "values": {"host_band_gap_eV": 4.23, "stable_charges": [3, 2, 1, 0, -1], "further_charges_may_be_stable": true, "transition_levels": [{"charges": "+3/+2", "above_valence_band_eV": 0.09, "below_conduction_band_eV": 4.14}, {"charges": "+2/+1", "above_valence_band_eV": 0.69, "below_conduction_band_eV": 3.54}, {"charges": "+1/0", "above_valence_band_eV": 2.18, "below_conduction_band_eV": 2.05}, {"charges": "0/-1", "above_valence_band_eV": 3.21, "below_conduction_band_eV": 1.02}], "formation_energy_with_fermi_level_at_valence_band_top_eV": {"+3": 2.8, "+2": 2.89, "+1": 3.58, "0": 5.76, "-1": 8.97}, "formation_energy_with_fermi_level_in_mid_gap_eV": 5.7, "growth_for_these_energies": {"favours_the_defect": "most", "chemical_potentials_from_elements_at_0_K_eV": {"N": -1.03}, "in_equilibrium_with": ["the phases into which the crystal would decompose, in its place", "N₂ gas at 1000 K and 1 bar"]}, "opposite_growth": {"chemical_potentials_from_elements_at_0_K_eV": {"N": -1.31}, "in_equilibrium_with": ["the phases into which the crystal would decompose, in its place", "elemental Ga", "solid AlN from the Materials Project"], "adds_to_formation_energy_eV": 0.28}, "unpaired_electrons": {"+3": 0, "+2": 1, "+1": 2, "0": 1, "-1": 0}, "capture_of_a_carrier": {"charge_before": 0, "captures": "hole", "zero_phonon_line_eV": 2.18, "relaxation_energy_eV": 1.13, "mean_phonon_energy_meV": 81, "huang_rhys_factor": 14.1, "classical_barrier_to_nonradiative_capture_eV": 0.24, "emission_peak_if_radiative_eV": 1.05, "emission_width_at_300_K_eV": 0.74}}, "structure": {"cell": {"a": 4.432, "c": 8.871}, "sites": [["Ga", "4a", 0, 0, 0], ["Al", "4b", 0, 0, 0.5], ["N", "8d", 0.2626, 0.25, 0.125]], "relaxed_in": "r²SCAN", "starting_structure": "a calculated one from the Alexandria database"}, "ground_state": {"method": "r²SCAN", "program": "our DFT code", "energy_above_hull_meV_per_atom": 14, "magnetic_order": "none"}, "notes_on_the_results": {"notes": ["Charges from +3 to −3 were calculated, in a supercell of 80 atoms whose images lie 9.9 Å apart. There, at one mean-value k-point, away from Γ, VASP relaxed 24 defect structures with PBEsol, and then, with r²SCAN, the best at each charge that the defect held. A relaxation stops, often at its first step in the second functional, once it is predicted to gain under 4 meV more in the first or 8 meV in the second, and that gain is counted. One that runs out of steps may have up to 50 meV left. The size correction (after Kumagai and Oba) uses a static permittivity of 8.9.", "Aligned by the mean electrostatic potential, HSE06's valence-band top lies 0.62 eV below r²SCAN's, and its conduction-band bottom 0.17 eV above r²SCAN's, whose gap is 3.43 eV with the supercell's settings. Unless it is said below, a deep level stays put while those edges move, so its depth changes by that edge's shift.", "The formation energies and levels are from single points in our DFT code with r²SCAN, at the same k-point, on the structures that VASP relaxed: the perfect cell's and the defect's at charges of +3, +2, +1, 0, −1, −2 and −3. The elements' energies are our DFT code's too, as the chemical potentials are. The structures, the spins, the orbitals that decide which states count and the relaxation that follows a capture are VASP's. So are r²SCAN's own gap and band edges above.", "At a charge of −1, it has 1 N at 1.51 Å and 1 Al at 1.75 Å, and one N atom has moved 0.8 Å away from it. At a charge of 0, with one unpaired electron and 60% of the atoms' spin on one N, it has 1 N at 1.37 Å, and one N atom has moved 0.8 Å away from it. At a charge of +1, with two unpaired electrons and 78% of the atoms' spin on two N, it has 1 N at 1.29 Å. At a charge of +2, with one unpaired electron and 71% of the atoms' spin on two N, it has 1 N at 1.21 Å. At a charge of +3, it has 1 N at 1.16 Å.", "These energies put the crystal 14 meV per atom above its competing phases of other formulas, which is within the functional's error, so it is taken as level with them, which narrows the chemical potentials' range or fixes them. From its element at 0 K, whatever else that would form, it costs 1.03 eV less.", "At a charge of 0 the defect can capture a hole from the valence-band top, which frees 2.18 eV. The atoms then move, by 3.2 amu^½ Å in mass-weighted distance, and give 1.13 eV to phonons, so the emission peaks at 1.05 eV. Of that relaxation, 0.19 eV is the correction for the cell's size, mostly for the ions' polarisation beyond it. The motion and its forces are only those within the cell. By the forces that set off that motion, the phonons' mean energy is 81 meV, and so the Huang–Rhys factor is 14. That makes the band 0.71 eV wide at half its height in the cold, and 0.74 eV at 300 K. The two states' parabolas cross 0.24 eV up, which is the classical barrier to capture without light. Any error in HSE06's gap passes into these energies. Stiff modes rule the phonons' mean energy, so the Huang–Rhys factor is a lower bound. In our tests in GaN, this method's emission peaks were 0.15 to 0.9 eV too low.", "That near the valence-band top, and at so high a charge, (+3/+2) may not lie in the gap at all, given the error of the correction for the cell's size. The search stops at a charge of +3, though the defect has more electrons to lose. So a level may be missing, and the formation energy too high where the Fermi level is low.", "With the Fermi level at the valence-band top, the formation energy is 14.30 eV at a charge of −2 and 18.52 eV at −3. By these runs those charges are never stable, and in a larger cell the defect may not keep them.", "The size correction reaches 2.2 eV, so the energy at a charge of +3 is less sure. The level (+3/+2) lies inside r²SCAN's own valence band, and would leave the gap if it moved with that edge to HSE06's. Each charge's spin was chosen in PBEsol, at a k-point that splits degenerate levels, so a higher one may be the true one. Only its likeliest places were calculated, so a lower one may have been missed. Only the nearest neighbours are listed, so longer bonds may be left out. HSE06 often makes so wide a gap too narrow, by a few tenths of an eV or, in the widest, by over 2 eV, so levels may lie further from one edge or both than is given, and one just inside the true gap may be missed. The edges' error also passes into the formation energies of charged states, and of those with a shallow or localised carrier.", "The remaining notes are on the crystal's structure and ground state.", "Another structure of this formula, one from the Materials Project in space group P3m1, lies 6 meV per atom below the crystal."]}, "run_times": {"this_property": ["Our DFT code, r²SCAN single point, 9 runs: from 5 s (8 atoms, 5×5×5 k-mesh) to 81 s (81 atoms, 1 k-point, spin-polarised, charged cell) on 4 vCPUs, summing to 6.7 min.", "Our DFT code, HSE06 single point with band energies (8 atoms, 75 k-points, bands at 1 k-point): 14 s on 16 vCPUs (AMD EPYC).", "Our DFT code, r²SCAN single point with band energies (8 atoms, 245 k-points, bands at 4 k-points): 5 s on 4 vCPUs (AMD EPYC).", "Our DFT code, r²SCAN DFPT Γ-point phonons, permittivity and Born charges with their ground state (8 atoms, 5×5×5 k-mesh, further k-points of its own for the field's response): 22 s on 4 vCPUs (AMD EPYC).", "pydefect, finite-size charge corrections, 30 runs: 2 to 3 s each on 4 vCPUs, summing to 62 s.", "Its runs, timed or not, include those on the perfect crystal, and any on an element, but not those behind its hull of competing phases."]}}